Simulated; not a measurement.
{"material": "amorphous SiO₂/largely crystalline HfO₂ with an oxide layer of 50% Ga and 50% Nb", "family": "dipole layers between amorphous silica and largely crystalline hafnia", "design": {"dopant": "Ga", "codopant": "Nb", "share": 50}, "added_cations_1e14_per_cm2": {"Ga": 3.63, "Nb": 3.63}, "method": "Learned potentials made this structure. NEP89 quenched the two films, and PET-MAD relaxed them, and then, with every mass set to 25 u, melted the middle of the stack at 5000 K, held it at 3200 K for 4.5 ps, cooled it to 1400 K in 9 ps and then to 100 K, and relaxed it. r²SCAN at 500 eV (PAW, Γ point, dipole correction) then relaxed it for up to 12 steps, towards 0.12 eV/Å. Atoms tagged 0 stayed where the potentials put them, and those tagged 2 moved as one body. The undoped stacks' and crystalline oxides' values were calculated beforehand in the DFT code, with the same PAW files. A threshold shift is the vacuum step of a blank, which is the same stack with a layer of HfO₂, less this stack's.", "check_against_measurements": "This method missed its check: for six elements, differences between mean shifts were 0.32 V off, where 0.25 was allowed and predicting no change gives 0.44. That supports a large change's direction, and not its size. The other quantities are unchecked. No measured shift was compared for Ga. No measured shift was compared for Nb.", "limits": "There is no silicon channel, gate metal or fixed charge, and the layer was put at the interface by hand. The potentials have no explicit long-range electrostatics. PET-MAD's energies favour large dipoles more than r²SCAN's do, so it probably exaggerates differences between layers. The slab's free faces can set its gap. The melt's height is fixed by an assumed volume for each oxide, which the added thickness mostly repeats.", "note": "This is one small glass. Its step scatters from glass to glass by 0.6 to 1.2 V, depending on the layer, so only the mean of many is a prediction. A state's shares are as the DFT code divides it among the atoms, and another division would give other shares.", "zero_of_the_shifts": "The blank only adds HfO₂ to HfO₂, which should shift nothing, yet its vacuum step lies 0.26 ± 0.05 V from that of the stack with no layer, for an unknown cause. So the zero of these shifts is unsure by about that much, and those from the blank were mostly more negative than the measured ones. This layer's mean shift is negative from the blank and positive from the stack with no layer, so the calculation doesn't show which way it moves a threshold.", "threshold_shift_of_all_cells_V": {"mean": -0.053, "standard_error": 0.07, "cells": 127, "mean_from_the_stack_with_no_layer": 0.209}, "r2SCAN": {"vacuum_step_hafnia_less_silica_eV": -1.462, "slab_gap_eV": 3.428, "highest_filled_state_shares": {"O": 0.95, "Si": 0.0, "Hf": 0.05, "Nb": 0.0, "Ga": 0.0}, "lowest_empty_state_shares": {"O": 0.32, "Si": 0.0, "Hf": 0.07, "Nb": 0.6, "Ga": 0.01}, "threshold_shift_V": -0.396, "largest_force_left_eV_per_angstrom": 0.112, "dopants": {"Ga": {"effective_coordination_number": 3.85, "oxygen_bond_angstrom": 1.86, "share_of_its_oxygens_on_Si": 0.36, "share_of_its_oxygens_on_Hf": 0.36}, "Nb": {"effective_coordination_number": 4.39, "oxygen_bond_angstrom": 1.895, "share_of_its_oxygens_on_Si": 0.17, "share_of_its_oxygens_on_Hf": 0.5}}, "Si_O_Si_bridges": 43, "oxygens_on_one_Si": 10, "O_O_bonds": 0}, "structure_from_the_learned_potentials": {"cell_angstrom": [10.5, 10.5, 29.0], "elements": "O O Si O Si O O O O O Si Si O O O O O O O Si O O Si O O O O O Si O O O O Si O Si O Si O O Si O O O Si O O O Si O Si Si Si Si Si O O O O O O O O O Si Si Si Si O Si O Si Hf O O O Hf Hf O O O O O O Hf Hf O O O O O O O O O O O O O O O Hf Hf O O Hf Hf O O Hf Hf O O O Hf O O Hf Hf Hf O Hf O O O O O Hf O O Hf Hf O Hf O O O O Hf Hf O O Hf Hf Nb O O O O O O Nb Nb Ga Ga O O Ga O Ga O Nb O O O O O O", "tags": "000100110111100000111011001101010000010101100100101111111100111110000000112212212121222121111221222222112111122221221122112121122211211112121112111111111111111111111111", "positions_angstrom": [[3.497, 2.172, 6.223], [4.709, 10.22, 8.55], [0.591, 2.062, 8.585], [7.536, 2.625, 9.202], [2.102, 1.363, 6.233], [1.678, 7.81, 5.125], [0.98, 2.047, 10.141], [4.26, 5.069, 13.19], [9.574, 1.588, 8.241], [8.711, 0.511, 10.44], [7.019, 4.04, 9.666], [9.409, 5.306, 11.272], [6.029, 3.696, 11.055], [1.025, 2.388, 5.568], [9.637, 4.157, 6.316], [4.038, 8.484, 5.777], [7.383, 0.137, 8.192], [5.687, 0.768, 6.383], [5.175, 8.165, 10.315], [3.023, 5.299, 12.072], [9.809, 6.702, 10.598], [10.448, 8.305, 8.858], [4.583, 0.999, 9.54], [8.078, 4.911, 10.439], [1.365, 6.654, 7.506], [8.922, 6.267, 7.937], [7.76, 7.92, 9.641], [2.393, 7.916, 9.769], [2.509, 8.99, 5.883], [7.052, 9.391, 11.71], [2.26, 10.498, 5.358], [3.401, 0.96, 10.656], [4.19, 7.248, 8.154], [8.236, 1.189, 9.06], [9.948, 6.637, 5.59], [6.011, 10.142, 7.524], [7.526, 5.428, 5.896], [3.913, 7.335, 9.765], [5.747, 3.474, 6.298], [2.468, 0.969, 13.38], [4.978, 2.168, 6.838], [9.14, 5.3, 12.845], [0.029, 4.272, 10.826], [4.911, 2.234, 8.481], [9.001, 5.64, 6.445], [5.9, 1.099, 10.487], [5.216, 6.1, 6.258], [1.629, 1.094, 7.782], [0.984, 3.104, 11.369], [0.963, 3.523, 7.945], [1.443, 7.182, 14.063], [9.206, 7.293, 9.206], [6.052, 2.123, 11.734], [3.646, 0.763, 12.313], [6.695, 8.043, 10.888], [3.775, 6.021, 10.788], [1.915, 6.22, 12.822], [2.436, 3.864, 11.626], [6.573, 4.87, 8.351], [2.074, 9.091, 7.436], [7.422, 1.593, 12.393], [4.756, 1.962, 12.668], [9.142, 10.164, 12.96], [6.736, 4.31, 13.85], [8.07, 0.146, 11.879], [6.244, 4.941, 6.744], [4.938, 7.596, 6.786], [1.471, 7.997, 8.431], [6.199, 8.6, 7.058], [1.042, 6.544, 5.907], [1.518, 5.007, 5.623], [0.704, 3.779, 6.343], [0.229, 7.454, 17.559], [6.085, 2.048, 19.477], [6.42, 6.482, 22.06], [9.92, 3.959, 21.87], [6.569, 3.849, 19.789], [8.169, 5.367, 22.352], [8.165, 9.246, 23.805], [2.46, 3.721, 15.142], [6.419, 3.958, 21.868], [10.095, 0.475, 18.242], [2.919, 6.481, 22.061], [7.207, 0.922, 17.305], [4.668, 5.368, 22.352], [1.168, 0.119, 22.337], [8.172, 6.807, 23.872], [8.099, 10.383, 20.147], [9.918, 1.238, 22.052], [10.076, 0.848, 15.182], [1.22, 5.254, 20.291], [8.338, 8.876, 15.579], [0.448, 2.76, 17.174], [4.666, 9.247, 23.809], [4.669, 6.806, 23.875], [3.229, 2.271, 18.815], [6.416, 9.21, 21.856], [4.667, 3.993, 23.821], [9.919, 6.484, 22.05], [4.667, 1.551, 23.866], [9.919, 9.213, 21.854], [6.42, 7.956, 23.442], [1.002, 4.542, 16.341], [4.103, 7.404, 19.28], [2.919, 9.208, 21.855], [2.554, 9.576, 16.204], [9.939, 9.543, 19.671], [2.551, 7.566, 17.12], [10.415, 5.458, 17.908], [1.168, 5.367, 22.35], [9.919, 7.955, 23.437], [1.17, 3.993, 23.822], [1.168, 1.55, 23.868], [4.248, 9.775, 12.453], [2.919, 7.956, 23.442], [2.918, 1.234, 22.05], [0.222, 8.157, 13.66], [1.2, 2.054, 14.534], [9.919, 2.7, 23.45], [6.418, 2.7, 23.448], [4.628, 10.223, 20.161], [9.03, 1.899, 17.239], [8.167, 3.993, 23.824], [4.398, 9.812, 15.558], [2.917, 3.957, 21.866], [8.164, 5.098, 20.258], [0.454, 2.446, 12.707], [4.667, 0.118, 22.336], [1.164, 6.806, 23.872], [6.418, 1.234, 22.054], [6.361, 0.115, 19.142], [2.737, 3.861, 19.783], [8.168, 1.551, 23.87], [1.589, 1.32, 18.332], [1.291, 10.499, 20.192], [9.184, 8.261, 18.367], [2.562, 4.881, 17.92], [1.167, 9.246, 23.808], [2.97, 9.015, 19.786], [8.168, 0.121, 22.336], [2.784, 10.062, 18.111], [8.494, 3.168, 18.678], [10.001, 4.319, 19.643], [2.918, 2.7, 23.446], [8.567, 4.506, 14.54], [6.03, 9.155, 17.674], [10.374, 3.748, 14.881], [0.538, 8.965, 16.144], [5.008, 2.865, 15.903], [2.713, 8.156, 14.447], [6.628, 0.369, 14.798], [9.764, 9.544, 14.651], [3.739, 6.339, 17.763], [4.284, 4.258, 15.081], [6.022, 5.252, 12.516], [4.668, 5.723, 16.276], [1.977, 0.96, 16.192], [6.47, 1.931, 15.73], [4.733, 4.728, 19.83], [4.392, 8.804, 13.93], [8.605, 5.816, 15.661], [6.428, 9.338, 15.84], [6.667, 6.761, 11.863], [8.064, 2.889, 15.702], [5.89, 8.0, 14.602], [0.884, 2.81, 19.695], [1.07, 8.122, 19.254], [1.018, 6.341, 15.406]]}, "structure_after_r2SCAN": {"cell_angstrom": [10.5, 10.5, 29.0], "elements": "O O Si O Si O O O O O Si Si O O O O O O O Si O O Si O O O O O Si O O O O Si O Si O Si O O Si O O O Si O O O Si O Si Si Si Si Si O O O O O O O O O Si Si Si Si O Si O Si Hf O O O Hf Hf O O O O O O Hf Hf O O O O O O O O O O O O O O O Hf Hf O O Hf Hf O O Hf Hf O O O Hf O O Hf Hf Hf O Hf O O O O O Hf O O Hf Hf O Hf O O O O Hf Hf O O Hf Hf Nb O O O O O O Nb Nb Ga Ga O O Ga O Ga O Nb O O O O O O", "tags": "000100110111100000111011001101010000010101100100101111111100111110000000112212212121222121111221222222112111122221221122112121122211211112121112111111111111111111111111", "positions_angstrom": [[3.497, 2.172, 6.223], [4.709, 10.22, 8.55], [0.591, 2.062, 8.585], [7.459, 2.579, 9.085], [2.102, 1.363, 6.233], [1.678, 7.81, 5.125], [0.946, 2.106, 10.142], [4.446, 5.111, 13.03], [9.574, 1.588, 8.241], [8.735, 0.533, 10.431], [7.087, 4.009, 9.618], [9.48, 5.301, 11.234], [6.176, 3.703, 11.057], [1.025, 2.388, 5.568], [9.637, 4.157, 6.316], [4.038, 8.484, 5.777], [7.383, 0.137, 8.192], [5.687, 0.768, 6.383], [5.204, 8.191, 10.314], [3.208, 5.246, 11.943], [9.707, 6.752, 10.608], [10.448, 8.305, 8.858], [4.599, 1.004, 9.527], [8.345, 4.683, 10.269], [1.365, 6.654, 7.506], [8.922, 6.267, 7.937], [7.761, 8.013, 9.514], [2.411, 7.932, 9.765], [2.509, 8.99, 5.883], [7.156, 9.347, 11.712], [2.26, 10.498, 5.358], [3.412, 0.974, 10.63], [4.19, 7.248, 8.154], [8.236, 1.189, 9.06], [9.948, 6.637, 5.59], [6.011, 10.142, 7.524], [7.526, 5.428, 5.896], [3.938, 7.362, 9.745], [5.747, 3.474, 6.298], [2.565, 0.799, 13.338], [4.978, 2.168, 6.838], [9.008, 5.254, 12.767], [0.308, 4.47, 10.961], [4.911, 2.234, 8.481], [9.001, 5.64, 6.445], [5.92, 1.095, 10.475], [5.216, 6.1, 6.258], [1.629, 1.094, 7.782], [1.156, 3.163, 11.349], [0.963, 3.523, 7.945], [1.716, 7.189, 13.854], [9.194, 7.319, 9.173], [6.105, 2.124, 11.709], [3.738, 0.728, 12.257], [6.753, 8.06, 10.797], [3.864, 5.993, 10.643], [2.058, 6.136, 12.668], [2.679, 3.787, 11.494], [6.573, 4.87, 8.351], [2.074, 9.091, 7.436], [7.46, 1.573, 12.384], [4.8, 1.975, 12.635], [9.308, 10.207, 12.873], [6.695, 4.325, 13.948], [8.138, 0.137, 11.874], [6.244, 4.941, 6.744], [4.938, 7.596, 6.786], [1.471, 7.997, 8.431], [6.199, 8.6, 7.058], [1.042, 6.544, 5.907], [1.518, 5.007, 5.623], [0.704, 3.779, 6.343], [0.68, 7.445, 17.302], [6.612, 2.019, 19.256], [6.918, 6.454, 21.779], [10.418, 3.93, 21.589], [7.066, 3.836, 19.486], [8.667, 5.338, 22.071], [8.663, 9.217, 23.524], [2.855, 3.736, 14.919], [6.918, 3.929, 21.587], [10.568, 0.477, 17.999], [3.417, 6.453, 21.78], [7.699, 0.875, 17.162], [5.167, 5.339, 22.071], [1.666, 0.091, 22.056], [8.67, 6.778, 23.591], [8.599, 10.361, 19.896], [10.416, 1.21, 21.771], [10.355, 0.862, 15.086], [1.709, 5.23, 20.022], [8.743, 8.708, 15.329], [0.948, 2.71, 16.786], [5.165, 9.218, 23.528], [5.167, 6.778, 23.594], [3.725, 2.21, 18.586], [6.914, 9.181, 21.575], [5.165, 3.964, 23.54], [10.417, 6.456, 21.769], [5.165, 1.522, 23.585], [10.417, 9.184, 21.573], [6.918, 7.928, 23.161], [1.453, 4.586, 16.117], [4.586, 7.38, 19.04], [3.417, 9.179, 21.574], [2.968, 9.53, 15.943], [10.429, 9.531, 19.405], [3.033, 7.484, 16.838], [10.861, 5.462, 17.676], [1.666, 5.338, 22.07], [10.417, 7.926, 23.156], [1.668, 3.965, 23.542], [1.666, 1.522, 23.587], [4.458, 9.798, 12.313], [3.417, 7.927, 23.162], [3.416, 1.205, 21.769], [0.535, 8.205, 13.416], [1.49, 2.078, 14.502], [10.417, 2.672, 23.169], [6.916, 2.671, 23.167], [5.106, 10.202, 19.889], [9.499, 1.852, 16.962], [8.666, 3.964, 23.543], [4.815, 9.683, 15.309], [3.415, 3.929, 21.586], [8.645, 5.094, 19.992], [0.701, 2.497, 12.707], [5.165, 0.089, 22.055], [1.662, 6.777, 23.591], [6.916, 1.206, 21.773], [6.86, 0.07, 18.918], [3.216, 3.822, 19.503], [8.666, 1.522, 23.589], [2.085, 1.285, 18.067], [1.789, 10.489, 19.917], [9.641, 8.251, 18.12], [3.003, 4.852, 17.678], [1.665, 9.217, 23.527], [3.467, 8.986, 19.512], [8.666, 0.092, 22.056], [3.27, 10.013, 17.833], [9.002, 3.171, 18.392], [10.47, 4.321, 19.391], [3.417, 2.671, 23.165], [8.718, 4.494, 14.55], [6.478, 9.077, 17.414], [10.584, 3.916, 14.796], [0.94, 8.995, 15.91], [5.27, 2.637, 15.784], [3.039, 8.091, 14.184], [7.041, 0.223, 14.689], [10.107, 9.539, 14.461], [4.23, 6.276, 17.547], [4.833, 4.133, 14.885], [6.226, 5.282, 12.497], [5.175, 5.606, 16.106], [2.422, 0.912, 15.982], [6.777, 1.753, 15.674], [5.215, 4.711, 19.476], [4.729, 8.709, 13.68], [8.644, 5.775, 15.686], [6.813, 9.123, 15.584], [6.827, 6.677, 11.617], [8.298, 2.817, 15.522], [6.2, 7.824, 14.308], [1.354, 2.815, 19.338], [1.548, 8.128, 18.968], [1.254, 6.413, 15.227]]}, "run_times": ["melt and quench of 2 cells with the learned potential PET-MAD, 64 runs (168 atoms): 3,096 to 5,842 s each on 4 vCPUs (AMD EPYC, Intel Xeon).", "r²SCAN relaxation, 127 runs (168 atoms): 116 to 860 s each on 16 vCPUs (AMD EPYC, Intel Xeon).", "HSE06 single point, 4 runs (168 atoms): 423 to 811 s each on 16 vCPUs (AMD EPYC, Intel Xeon)."]}